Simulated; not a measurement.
{"formula": "OsAsS", "space_group": "P2_1/c", "property": "electric field gradients and quadrupole couplings", "method": {"name": "r²SCAN", "program": "dft", "known_error": "These runs use's own PAW data, which differ from the ground state's."}, "notes": ["The gradients are for atoms at rest. Vzz is the tensor's principal value of largest size. A coupling is the size of eQVzz/h, for the isotope's tabulated quadrupole moment Q (Stone, IAEA, INDC(NDS)-0833, 2021).", "Spin–orbit coupling is left out, which can move the gradients at and beside Os. In our tests it moved some heavy elements' by next to nothing, and Bi's in Bi₂Se₃ by over half.", "We haven't compared a gradient at Os with measurement, so the known error doesn't cover it.", "The remaining notes are on the crystal's structure and ground state.", "The gap in r²SCAN is typically 20 to 30% too narrow, by our tests.", "With spin–orbit coupling a gap in r²SCAN is usually too narrow, so it needn't be nearer the real one than the gap without."], "structure": {"cell": {"a": 5.95, "b": 5.917, "c": 5.996, "beta": 111.15}, "sites": [["Os", "4e", 0.2166, 0.0053, 0.204], ["As", "4e", 0.3506, 0.6268, 0.1264], ["S", "4e", 0.1562, 0.1272, 0.8147]], "relaxed_in": "r²SCAN", "starting_structure": "a calculated one from the Materials Project"}, "values": {"sites": {"Os": {"Vzz_1e21_V_per_m2": -16.6, "asymmetry": 0.08, "Vzz_axis": "along its bonds to As and S", "isotope": "189Os", "quadrupole_coupling_size_MHz": 346, "highest_NQR_line_MHz": 173}, "As": {"Vzz_1e21_V_per_m2": 27.6, "asymmetry": 0.1, "isotope": "75As", "quadrupole_coupling_size_MHz": 208, "highest_NQR_line_MHz": 104}, "S": {"Vzz_1e21_V_per_m2": -3.66, "asymmetry": 0.35, "isotope": "33S", "quadrupole_coupling_size_MHz": 6.15, "highest_NQR_line_MHz": 3.14}}}, "ground_state": {"method": "r²SCAN", "program": "dft", "energy_above_hull_meV_per_atom": 0, "magnetic_order": "none"}, "notes_on_the_results": {"notes": ["Among the atoms of Os, Vzz lies along 2 different directions.", "By Löwdin's projections in the DFT code, Os's d orbitals hold 7.09 electrons, and dxy + dx²−y² − (dxz + dyz)/2 − dz² is −0.28, with z along the axis of Vzz. These counts move charge from anions to cations, so they compare only between sites with like neighbours, and to about 0.03 electron. A positive imbalance makes Vzz more positive, but uneven p orbitals, which aren't counted, often outweigh it."]}, "run_times": {"this_property": ["r²SCAN single point with electric field gradients (12 atoms, 192 k-points): 34 s on 4 vCPUs (Intel Xeon).", "r²SCAN single point (12 atoms, 192 k-points): 67 s on 4 vCPUs (Intel Xeon).", "Together these used 6.7 vCPU-minutes."]}}